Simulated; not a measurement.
{"formula": "C5H8N4O4", "space_group": "Cc", "property": "spin–orbit splittings at the band edges", "method": {"name": "r²SCAN with spin–orbit coupling", "program": "dft", "known_error": "In our tests on 11 semiconductors with no atom heavier than tellurium, r²SCAN's split-off energies were typically 5% under the measured ones (in Carrier and Wei, arXiv:cond-mat/0403409), while its gaps are usually too narrow, and its spin splittings have had only one test against measurement (Sakano et al., arXiv:1205.3005)."}, "notes": ["The bands, and so the gap, were made self-consistent with spin–orbit coupling, with no atom moved.", "Coordinates of k are in the reciprocal axes of the conventional cell.", "The remaining notes are on the crystal's structure and ground state.", "In a crystal of molecules, the gap in r²SCAN+rVV10 was typically 35 to 45% narrower than by G₀W₀ in our tests."], "structure": {"cell": {"a": 15.895, "b": 4.926, "c": 10.154, "beta": 109.42}, "sites": [["C", "4a", 0, 0.0168, 0], ["C", "4a", 0.1178, 0.3741, 0.8706], ["C", "4a", 0.2425, 0.4552, 0.0829], ["C", "4a", 0.2447, 0.0695, 0.9168], ["C", "4a", 0.2864, 0.2024, 0.0562], ["H", "4a", 0.126, 0.3197, 0.5138], ["H", "4a", 0.1319, 0.0791, 0.7387], ["H", "4a", 0.2841, 0.0544, 0.1362], ["H", "4a", 0.357, 0.2422, 0.0739], ["H", "4a", 0.3882, 0.4275, 0.8295], ["H", "4a", 0.3988, 0.2126, 0.4855], ["H", "4a", 0.4799, 0.2182, 0.8559], ["H", "4a", 0.4997, 0.1529, 0.6194], ["O", "4a", 0.0441, 0.4436, 0.7919], ["O", "4a", 0.0812, 0.0415, 0.5615], ["O", "4a", 0.2774, 0.3941, 0.6816], ["O", "4a", 0.2808, 0.116, 0.3757], ["N", "4a", 0.1591, 0.4894, 0.4925], ["N", "4a", 0.162, 0.1591, 0.838], ["N", "4a", 0.4494, 0.3667, 0.8925], ["N", "4a", 0.4615, 0.2737, 0.5422]], "relaxed_in": "r²SCAN+rVV10", "starting_structure": "a measured one from the Crystallography Open Database"}, "values": {"r²SCAN_gap_without_the_coupling_eV": 3.82, "r²SCAN_gap_with_the_coupling_eV": 3.82, "valence_top_at": "near k = (0, 0.5, 0)", "conduction_bottom_at": "near k = (0, 0.5, 0)", "valence_spin_splitting_meV": 0, "conduction_spin_splitting_meV": 0, "conduction_spin_splitting_coefficient_α_eV_Å": "under 0.05"}, "ground_state": {"method": "r²SCAN+rVV10", "program": "dft", "energy_above_hull_meV_per_atom": 61, "magnetic_order": "none"}, "notes_on_the_results": {"notes": ["Without the coupling, neither edge is a threefold level that lies clear of the other bands, so no split-off energy is given.", "Spins at the valence edge: the band's two branches lie within 1 meV of each other. The edge is a valley away from the k-points at which time reversal makes them meet, so it has no linear coefficient.", "Spins at the conduction edge: the band's two branches lie within 1 meV of each other. Near the zone-boundary point k = (0.5, 0.5, 0) they have no splitting that is linear in k, or one with a coefficient under 0.05 eV Å.", "The remaining notes are on the crystal's structure and ground state.", "Its volume ends 7% smaller than in the measured structure from which it began. The calculation leaves out thermal and zero-point expansion."]}, "run_times": {"this_property": ["r²SCAN single point (42 atoms, 30 k-points): 11 s on 4 vCPUs (AMD EPYC).", "r²SCAN single point (42 atoms, 108 k-points): 15 s on 16 vCPUs (AMD EPYC).", "r²SCAN single point with band energies, 2 runs (42 atoms, 30 k-points): 11 s (bands at 18 k-points) and 20 s (bands at 67 k-points) on 16 vCPUs (AMD EPYC).", "r²SCAN+SOC single point with band energies (42 atoms, 30 k-points, with a search for the band edges over many further k-points): 69 s on 16 vCPUs (AMD EPYC).", "Together these used 31 vCPU-minutes."]}}